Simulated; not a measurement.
{"formula": "BaSi2TeO8", "space_group": "C2/m", "property": "band gap", "method": {"name": "HSE06, without phonons or spin–orbit coupling, but for the values that name the coupling", "program": "dft", "known_error": "In our tests on crystals other than halides to which it gave 4 to 6 eV, HSE06 missed 14 measured band gaps by 0.4 eV on average, nearly always too narrow, and 28 edges of absorption by as much, either way."}, "notes": ["The change that spin–orbit coupling makes to the gap is from HSE06 made self-consistent with it.", "Coordinates of k are in the reciprocal axes of the conventional cell."], "structure": {"cell": {"a": 8.085, "b": 5.261, "c": 7.992, "beta": 93.94}, "sites": [["Ba", "2a", 0, 0, 0], ["Si", "4i", 0.3669, 0, 0.7025], ["Te", "2c", 0, 0, 0.5], ["O", "4i", 0.2318, 0, 0.5405], ["O", "4i", 0.3119, 0, 0.8867], ["O", "8j", 0.0153, 0.2472, 0.3259]], "relaxed_in": "r²SCAN", "starting_structure": "a calculated one from the Alexandria database"}, "values": {"band_gap_eV": 4.48, "gap_type": "indirect", "valence_top_at": "zone-boundary point k = (1, 0, 0)", "conduction_bottom_at": "Γ", "least_direct_gap_eV": 4.65, "least_direct_gap_at": "zone-boundary point k = (1, 0, 0)", "band_gap_with_spin_orbit_eV": 4.49, "least_direct_gap_with_spin_orbit_eV": 4.65}, "ground_state": {"method": "r²SCAN", "program": "dft", "energy_above_hull_meV_per_atom": 68, "band_gap_eV": 3.38, "band_gap_with_spin_orbit_eV": 3.39, "magnetic_order": "none"}, "run_times": {"this_property": ["HSE06 single point with band energies (12 atoms, 36 k-points, bands at 4 k-points): 13 s on 16 vCPUs (AMD EPYC).", "HSE06 single point (12 atoms, 24 k-points): 6 s on 16 vCPUs (AMD EPYC).", "HSE06+SOC single point (12 atoms, 24 k-points): 37 s on 16 vCPUs (AMD EPYC).", "Together these used 15 vCPU-minutes."]}}